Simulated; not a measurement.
{"formula": "Sc3Mn2RuGe3", "space_group": "Amm2", "property": "altermagnetism and spin splitting", "method": {"name": "r²SCAN", "program": "dft", "known_error": "Its classing of a given order agreed with a second analysis for all 137 antiferromagnets in our tests, so it is as sure as the calculated order and structure."}, "notes": ["In the calculated order, spins are opposed in all of the Mn–Mn pairs at 2.79 Å and in none at 3.97 Å. The real crystal's pattern can be another.", "The remaining notes are on the crystal's structure and ground state.", "r²SCAN can give a metal moments that are too large, or that the real one lacks, and can choose the wrong order."], "structure": {"cell": {"a": 3.968, "b": 11.635, "c": 6.633}, "sites": [["Sc", "2a", 0, 0, 0], ["Sc", "4d", 0, 0.2039, 0.355], ["Mn", "4e", 0.5, 0.1199, 0.6823], ["Ru", "2b", 0.5, 0, 0.3286], ["Ge", "2a", 0, 0, 0.5652], ["Ge", "4e", 0.5, 0.1659, 0.065]], "relaxed_in": "r²SCAN", "starting_structure": "a calculated one from the Open Quantum Materials Database"}, "values": {"is_altermagnet": false, "largest_spin_moment_within_a_sphere_μB": 3.58, "best_other_order_less_best_altermagnet_meV_per_magnetic_atom": -32}, "ground_state": {"method": "r²SCAN", "program": "dft", "energy_above_hull_meV_per_atom": 0, "magnetic_order": "antiferromagnetic"}, "notes_on_the_results": {"notes": ["It isn't an altermagnet, since a translation takes one spin's atoms to the other's, which makes the two spins' bands the same at every k-point. Of the orders that were searched, the best altermagnet lies 32 meV per Mn higher. That compares the best order of each sort on the structure and k-points of the search's rougher runs, and so leaves out what each gains by relaxing."]}}